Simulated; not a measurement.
{"formula": "Ca2BiVO6", "space_group": "Cmc2_1", "property": "point defect", "of": {"defect": "La on Ca's site"}, "method": {"name": "HSE06 supercell at one k-point, with the atoms held where r²SCAN left them after a search in PBEsol, and corrected for its size", "program": "VASP 6.6.1, with our DFT code for the band gap and the permittivities, and pydefect 0.10.1 for the correction", "known_error": "Twenty donors' levels were 0.13 eV from measured ones on average, but the eight deeper than 0.1 eV were 0.3 off and the worst 1.2."}, "notes": ["Charges from +1 to −1 were calculated, in a supercell of 80 atoms whose images lie 10.5 Å apart. There, at one mean-value k-point, away from Γ, VASP relaxed ten defect structures with PBEsol, and then, with r²SCAN, the best at each charge that the defect held. A relaxation stops, often at its first step in the second functional, once it is predicted to gain under 4 meV more in the first or 8 meV in the second, and that gain is counted. One that runs out of steps may have up to 50 meV left. The size correction (after Kumagai and Oba) uses a static permittivity of 9.9 to 15.7 by axis.", "Only the nearest neighbours are listed, so longer bonds may be left out.", "In such a compound of Bi and V, HSE06's gap may be too wide as well as too narrow, and the levels' depths err with it."], "caution": "Some of these results are doubtful; see the notes after them.", "values": {"host_band_gap_eV": 4.2, "stable_charges": [1, 0], "transition_levels": [{"charges": "+1/0", "above_valence_band_eV": 2.84, "below_conduction_band_eV": 1.36}]}, "structure": {"cell": {"a": 8.877, "b": 11.937, "c": 5.545}, "sites": [["Ca", "8b", 0.1965, 0.1064, 0], ["Bi", "4a", 0, 0.4099, 0.0139], ["V", "4a", 0, 0.1836, 0.4523], ["O", "4a", 0, 0.0534, 0.3216], ["O", "4a", 0, 0.1825, 0.7621], ["O", "8b", 0.1525, 0.496, 0.7532], ["O", "8b", 0.1559, 0.2475, 0.3343]], "relaxed_in": "r²SCAN", "starting_structure": "a calculated one from the Materials Project"}, "ground_state": {"method": "r²SCAN", "program": "our DFT code", "energy_above_hull_meV_per_atom": 0, "magnetic_order": "none"}, "notes_on_the_results": {"notes": ["VASP then ran HSE06 on two of the defect's structures and on the perfect cell, with the atoms held. Those are the states that were stable in r²SCAN or might become so, with any other spin that lay lowest in PBEsol but that neither of the two could hold, and the hybrid hasn't tested any other charge. The valence-band top is the perfect cell's highest level, moved by r²SCAN's step from its k-point to the true top, and the gap of 4.2 eV is HSE06's by our DFT code. These values leave out spin–orbit coupling, which hardly changes the ground state's gap.", "As the Fermi level rises through the gap, the defect's charge goes from +1 to 0. (+1/0) lies 2.84 eV above the valence-band top and 1.36 eV below the conduction-band bottom. No negative state was found to be stable in the gap.", "Counting from the valence-band top, the study from r²SCAN's energies, in the same gap, has (+1/0) at 3.11 eV.", "At a charge of +1, it has 7 O at 2.33 to 2.59 Å, where Ca had 7 O at 2.29 to 2.77 Å. At a charge of 0, with one unpaired electron and 93% of the atoms' spin on one V, it has 7 O at 2.35 to 2.69 Å, where Ca had 7 O at 2.29 to 2.77 Å.", "Where La has a partly filled d or f shell, its levels are less sure, since its structures and spins come from semilocal functionals, and a hybrid too can misplace such a shell. At a charge of −1 the extra electrons spread widely from each of the search's usual starting structures that settled in PBEsol, whose conduction band lies too low. So four distorted starting structures were relaxed again at a k-point where that band lies 0.06 eV higher. None gave a settled structure with those electrons localised in the gap. A DX centre isn't ruled out.", "The remaining notes are on the crystal's structure and ground state.", "Without spin–orbit coupling, a wide gap in r²SCAN of an oxide of Bi is typically within about 10% of the measured edge of absorption."]}, "run_times": {"this_property": ["Our DFT code, r²SCAN single point (20 atoms, 36 k-points): 10 s on 4 vCPUs (AMD EPYC 9R45).", "Our DFT code, HSE06 single point with band energies (20 atoms, 36 k-points, bands at 4 k-points): 1.8 min on 16 vCPUs (AMD EPYC).", "Our DFT code, r²SCAN single point with band energies (20 atoms, 64 k-points, bands at 4 k-points): 21 s on 4 vCPUs (Intel Xeon 6975P-C).", "Our DFT code, r²SCAN DFPT Γ-point phonons, permittivity and Born charges with their ground state (20 atoms, 36 k-points, further k-points of its own for the field's response): 6 s on one H100 GPU.", "pydefect, finite-size charge corrections, 11 runs: 2 to 3 s each on 4 vCPUs, summing to 27 s.", "Its runs, timed or not, include those on the perfect crystal, and the semilocal search for the defect's structures."]}}